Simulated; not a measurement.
{"series": "Ag through graphene with no defect, under biaxial tension", "what_changes": "the strain", "about": "These values are gathered from the members' own records, and the series may have further members that aren't given here. A pair of members is compared in the methods that have both. The methods disagree on it if two put it in opposite orders, each by more than any stated margin, and it's otherwise too close to tell if one is within that margin. Signs are counted likewise. A percentage is null where the mean size is within the margin. Agreement between methods doesn't show that they're right.", "quantities": [{"quantity": "the barrier for one neutral atom to pass through, from where it lands on the upper face (0 where it falls into the opening; a low one can hide a deep trap, as it leaves out the energy to get away), in eV", "methods_and_checks": ["Plane-wave PAW DFT in our DFT code, on a neutral, free-standing sheet. r²SCAN+rVV10 (in TaS₂ and NbS₂, rev-vdW-DF2) relaxed the minima and paths, which the learned potential PET-MAD-S 1.6 proposed, and the other functionals are single points at its structures. The barriers are unchecked, as we found no measured one for a metal's passage through a known opening. Against related measurements, mostly on supported sheets or bulk crystals, r²SCAN+rVV10 missed two of our marks. Taking a top under the free atom's energy plus 0.3 eV as passable, it gave 4 of 5 reported outcomes (3 of them inferred with DFT's help), but not the only one that was blocked, Au at bilayer silica. For K on graphene it gave a binding 46% (0.46 eV) stronger, and a height just over 7% lower, than those on graphite, against marks of 25% and 7%. It met our marks on 6 bond lengths in graphene's holes (1.2% off on average; 4 are EXAFS fits of N-doped carbon powders) and on adatoms' sites and magnetism (5 of 6 right, but not Co's site). The search can miss a lower path or minimum. A second one, with other random starts and twice the effort, moved 5 of 58 random cases' barriers by over 0.1 eV: one down by 0.4 eV (53%), and four up by 8 to 14%. Another learned potential led DFT to a barrier over 0.1 eV lower in 2 of 27 (by 4 to 5%), and to such a deeper minimum in 1 of 28 (by 7% of its binding). Cells about twice as large moved 10 barriers by 0.05 eV on average (1.5% of their mean, but 45% of the smallest), and their binding energies by up to 7%, though the cases that depend most on the k-mesh weren't among them. In 4 cases VASP, on the same structures, differed by up to 0.02 eV in the barrier (at most 8%) and up to 0.13 eV in the binding energy (29% of that one)."], "members": [{"member": "0%", "r²SCAN+rVV10": 11.24, "HSE06+rVV10": 12.07, "rev-vdW-DF2": 10.77, "RPBE": 10.78}, {"member": "2%", "r²SCAN+rVV10": 10.95, "HSE06+rVV10": 11.59, "rev-vdW-DF2": 10.7, "RPBE": 10.99}, {"member": "4%", "r²SCAN+rVV10": 9.8, "HSE06+rVV10": 10.29, "rev-vdW-DF2": 9.7, "RPBE": 10.12}, {"member": "6%", "r²SCAN+rVV10": 8.26, "HSE06+rVV10": 8.49, "rev-vdW-DF2": 8.42, "RPBE": 9.08}], "agreement": {"margin": 0.1, "all methods": {"on_each_member's_sign": {"agree": 4, "disagree": 0}, "on_each_pair's_order": {"agree": 5, "disagree": 1}}, "HSE06+rVV10 against r²SCAN+rVV10": {"on_each_member's_sign": {"agree": 4, "disagree": 0}, "on_each_pair's_order": {"agree": 6, "disagree": 0}, "mean_difference": 0.547, "mean_absolute_difference_as_percent_of_the_mean_size": 5.4, "mean_absolute_difference_in_changes_between_members_as_percent_of_their_mean_size": 19.3}, "rev-vdW-DF2 against r²SCAN+rVV10": {"on_each_member's_sign": {"agree": 4, "disagree": 0}, "on_each_pair's_order": {"agree": 5, "disagree": 0, "too_close_to_tell": 1}, "mean_difference": -0.165, "mean_absolute_difference_as_percent_of_the_mean_size": 2.4, "mean_absolute_difference_in_changes_between_members_as_percent_of_their_mean_size": 20.2}, "RPBE against r²SCAN+rVV10": {"on_each_member's_sign": {"agree": 4, "disagree": 0}, "on_each_pair's_order": {"agree": 5, "disagree": 1}, "mean_difference": 0.18, "mean_absolute_difference_as_percent_of_the_mean_size": 4.1, "mean_absolute_difference_in_changes_between_members_as_percent_of_their_mean_size": 40.8}}}, {"quantity": "the atom's binding energy in the deepest minimum that was found at the opening with the sheet's atoms in their places, from the free atom (positive where it binds), in eV", "methods_and_checks": ["Plane-wave PAW DFT in our DFT code, on a neutral, free-standing sheet. r²SCAN+rVV10 (in TaS₂ and NbS₂, rev-vdW-DF2) relaxed the minima and paths, which the learned potential PET-MAD-S 1.6 proposed, and the other functionals are single points at its structures. The barriers are unchecked, as we found no measured one for a metal's passage through a known opening. Against related measurements, mostly on supported sheets or bulk crystals, r²SCAN+rVV10 missed two of our marks. Taking a top under the free atom's energy plus 0.3 eV as passable, it gave 4 of 5 reported outcomes (3 of them inferred with DFT's help), but not the only one that was blocked, Au at bilayer silica. For K on graphene it gave a binding 46% (0.46 eV) stronger, and a height just over 7% lower, than those on graphite, against marks of 25% and 7%. It met our marks on 6 bond lengths in graphene's holes (1.2% off on average; 4 are EXAFS fits of N-doped carbon powders) and on adatoms' sites and magnetism (5 of 6 right, but not Co's site). The search can miss a lower path or minimum. A second one, with other random starts and twice the effort, moved 5 of 58 random cases' barriers by over 0.1 eV: one down by 0.4 eV (53%), and four up by 8 to 14%. Another learned potential led DFT to a barrier over 0.1 eV lower in 2 of 27 (by 4 to 5%), and to such a deeper minimum in 1 of 28 (by 7% of its binding). Cells about twice as large moved 10 barriers by 0.05 eV on average (1.5% of their mean, but 45% of the smallest), and their binding energies by up to 7%, though the cases that depend most on the k-mesh weren't among them. In 4 cases VASP, on the same structures, differed by up to 0.02 eV in the barrier (at most 8%) and up to 0.13 eV in the binding energy (29% of that one)."], "members": [{"member": "0%", "r²SCAN+rVV10": 0.28, "HSE06+rVV10": 0.18, "rev-vdW-DF2": 0.16, "RPBE": -0.24}, {"member": "2%", "r²SCAN+rVV10": 0.28, "HSE06+rVV10": 0.18, "rev-vdW-DF2": 0.17, "RPBE": -0.25}, {"member": "4%", "r²SCAN+rVV10": 0.31, "HSE06+rVV10": 0.18, "rev-vdW-DF2": 0.18, "RPBE": -0.27}, {"member": "6%", "r²SCAN+rVV10": 0.36, "HSE06+rVV10": 0.22, "rev-vdW-DF2": 0.23, "RPBE": -0.24}], "agreement": {"margin": 0.1, "all methods": {"on_each_member's_sign": {"agree": 0, "disagree": 4}, "on_each_pair's_order": {"agree": 0, "disagree": 0, "too_close_to_tell": 6}}, "HSE06+rVV10 against r²SCAN+rVV10": {"on_each_member's_sign": {"agree": 4, "disagree": 0}, "on_each_pair's_order": {"agree": 0, "disagree": 0, "too_close_to_tell": 6}, "mean_difference": -0.118, "mean_absolute_difference_as_percent_of_the_mean_size": 38.2, "mean_absolute_difference_in_changes_between_members_as_percent_of_their_mean_size": null}, "rev-vdW-DF2 against r²SCAN+rVV10": {"on_each_member's_sign": {"agree": 4, "disagree": 0}, "on_each_pair's_order": {"agree": 0, "disagree": 0, "too_close_to_tell": 6}, "mean_difference": -0.122, "mean_absolute_difference_as_percent_of_the_mean_size": 39.8, "mean_absolute_difference_in_changes_between_members_as_percent_of_their_mean_size": null}, "RPBE against r²SCAN+rVV10": {"on_each_member's_sign": {"agree": 0, "disagree": 4}, "on_each_pair's_order": {"agree": 0, "disagree": 0, "too_close_to_tell": 6}, "mean_difference": -0.557, "mean_absolute_difference_as_percent_of_the_mean_size": 181.3, "mean_absolute_difference_in_changes_between_members_as_percent_of_their_mean_size": null}}}]}